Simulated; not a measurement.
{"formula": "Li3Sn2", "space_group": "P2_1/m", "property": "electric field gradients and quadrupole couplings", "method": {"name": "r²SCAN", "program": "dft", "known_error": "In our tests on 74 crystals, 83 quadrupole couplings of various elements lay typically 10% from the measured ones, and within 25% four times in five, though small ones can be far off."}, "notes": ["The gradients are for atoms at rest. Vzz is the tensor's principal value of largest size. A coupling is the size of eQVzz/h, for the isotope's tabulated quadrupole moment Q (Stone, IAEA, INDC(NDS)-0833, 2021). A site's number counts its element's sites in the structure's order.", "Spin–orbit coupling is left out, which can move the gradients at and beside Sn. In our tests it moved some heavy elements' by next to nothing, and Bi's in Bi₂Se₃ by over half."], "caution": "Some of these results are doubtful; see the notes after them.", "structure": {"cell": {"a": 4.443, "b": 4.311, "c": 10.602, "beta": 102.02}, "sites": [["Li", "2e", 0.0452, 0.25, 0.0909], ["Li", "2e", 0.6516, 0.25, 0.305], ["Li", "2e", 0.8537, 0.25, 0.7052], ["Sn", "2e", 0.2411, 0.25, 0.4841], ["Sn", "2e", 0.4515, 0.25, 0.9024]], "relaxed_in": "r²SCAN", "starting_structure": "a calculated one from the Open Quantum Materials Database"}, "values": {"sites": {"Li1": {"Vzz_1e21_V_per_m2": 0.05, "asymmetry": 0.1, "Vzz_axis": "at 49° to its shortest bond (to Li)", "isotope": "7Li", "quadrupole_coupling_size_MHz": 0.044, "highest_NQR_line_MHz": 0.022}, "Li2": {"Vzz_1e21_V_per_m2": 0.03}, "Li3": {"Vzz_1e21_V_per_m2": -0.01}, "Sn1": {"Vzz_1e21_V_per_m2": -14.3, "asymmetry": 0.11}, "Sn2": {"Vzz_1e21_V_per_m2": -7.52, "asymmetry": 0.66}}}, "ground_state": {"method": "r²SCAN", "program": "dft", "energy_above_hull_meV_per_atom": 10, "magnetic_order": "none"}, "notes_on_the_results": {"notes": ["At Sn1 and Sn2, a coarser mesh of k-points may change the gradient by up to a quarter, or by 0.04 × 10²¹ V/m² where it is small.", "At Li2 the asymmetry comes out as 0.94, with Vzz at 50° to its shortest bond (to Sn), and 7Li's coupling and highest NQR line as 0.034 and 0.019 MHz. Only Vzz is given as a value, and it shows only that the gradient is near zero, since in a metal so small a one may be mostly the k-mesh's noise.", "At Li3 the asymmetry comes out as 0.43, with Vzz at 48° to its shortest bond (to Sn), and 7Li's coupling and highest NQR line as 0.013 and 0.007 MHz. Only Vzz is given as a value, and it shows only that the gradient is near zero, since in a metal so small a one may be mostly the k-mesh's noise.", "Where the asymmetry is near 1, Vzz's sign and axis say little.", "The remaining notes are on the crystal's structure and ground state.", "The crystal's structure is within 0.1 Å of space group Cmcm."]}, "run_times": {"this_property": ["r²SCAN single point with electric field gradients, 2 runs (10 atoms): 7 s (968 k-points) and 14 s (2,160 k-points) on 16 vCPUs (AMD EPYC)."]}}